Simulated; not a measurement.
{"formula": "KMgMoF6", "space_group": "Imma", "property": "band gap", "method": {"name": "HSE06, without phonons or spin–orbit coupling", "program": "dft", "known_error": "In our one test on a magnet of a 4d or 5d metal HSE06's gap was about 2 eV wider than the measured one, and in 44 magnetic insulators of 3d metals it missed by 0.7 eV on average."}, "notes": ["The least direct gap is taken within one spin.", "Excitations within a partly filled d shell can absorb light far below this gap.", "An atomic sphere holds only a third to three quarters of a 4d or 5d ion's spin.", "Coordinates of k are in the reciprocal axes of the conventional cell.", "The remaining notes are on the crystal's structure and ground state.", "The gap in r²SCAN+U may be too narrow, but a U on Mo or W can also open a gap in a crystal that is really a metal.", "r²SCAN+U can choose the wrong magnetic order, or give one to a crystal that really has none."], "caution": "The crystal's structure or ground state is in some doubt; see the notes after the results.", "structure": {"cell": {"a": 7.317, "b": 7.555, "c": 10.576}, "sites": [["K", "4e", 0, 0.25, 0.545], ["Mg", "4c", 0.25, 0.25, 0.25], ["Mo", "4a", 0, 0, 0], ["F", "4e", 0, 0.25, 0.2962], ["F", "4e", 0, 0.25, 0.917], ["F", "16j", 0.2152, 0.0657, 0.1159]], "relaxed_in": "r²SCAN+U (U = 2.7 eV on Mo)", "starting_structure": "a calculated one from the Alexandria database"}, "values": {"band_gap_eV": 3.76, "gap_type": "between opposite spins", "valence_top_at": "zone-boundary point k = (0, 0, 1)", "conduction_bottom_at": "Γ", "least_direct_gap_eV": 4.02, "least_direct_gap_at": "Γ", "sizes_of_the_largest_moments_within_atomic_spheres_μB": {"Mo": 1.74}}, "ground_state": {"method": "r²SCAN+U", "program": "dft", "energy_above_hull_meV_per_atom": 31, "band_gap_eV": 3.97, "magnetic_order": "ferromagnetic", "kind_of_order_is_decided_in_this_method": false}, "notes_on_the_results": {"notes": ["The valence top is in the majority spin, and the conduction bottom in the other.", "The remaining notes are on the crystal's structure and ground state.", "The magnetic order is undecided, since the lowest states are too close to rank with confidence.", "The gap depends on the order: in r²SCAN+U and on the same k-points, another state, with opposed spins and no net moment, has a gap that is 0.33 eV wider."]}, "run_times": {"this_property": ["HSE06 single point with band energies (18 atoms, 16 k-points, bands at 3 k-points, spin-polarised): 34 s on 16 vCPUs (Intel Xeon).", "PBEsol+U single point (18 atoms, 2×2×2 k-mesh, spin-polarised): 7 s on 4 vCPUs (Intel Xeon).", "HSE06 single point (18 atoms, 16 k-points, spin-polarised): 19 s on 16 vCPUs (Intel Xeon).", "Together these used 15 vCPU-minutes."]}}